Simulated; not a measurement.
{"formula": "Y3Rh3Zn", "space_group": "Cmcm", "property": "Bader charges", "method": {"name": "r²SCAN, with Bader's analysis of the density", "program": "our DFT code", "known_error": "In our tests on over 100 crystals, our DFT code's and VASP's mean charges of an element differed by 0.01 e in the median, and by about 0.3 e at most, in perchlorates, where our DFT code's match a calculation with all the electrons."}, "notes": ["Sites are numbered by element in the order of the structure's list, and are given only where an element's atoms differ by 0.05 e or more.", "A Bader charge is not an oxidation state: in a salt it's usually smaller, and in an alloy it also counts how the atoms share the space.", "Our own script averages the atoms' charges, and gives any maximum of the density on a bond between two like atoms of a non-metal or metalloid to those atoms.", "Electrons between the atoms, as in an electride, count as an atom's unless the density has a maximum there."], "values": {"mean_charges_e": {"Y": 1.61, "Rh": -1.58, "Zn": -0.1}, "charges_of_unlike_sites_e": {"Rh1": -1.79, "Rh2": -1.48}, "mean_basin_volumes_Å3": {"Y": 15.9, "Rh": 25.8, "Zn": 16.7}}, "structure": {"cell": {"a": 4.086, "b": 10.17, "c": 13.648}, "sites": [["Y", "4c", 0, 0.0244, 0.25], ["Y", "8f", 0, 0.3027, 0.1034], ["Rh", "4c", 0, 0.7475, 0.25], ["Rh", "8f", 0, 0.4091, 0.5893], ["Zn", "4a", 0, 0, 0]], "relaxed_in": "r²SCAN", "starting_structure": "a calculated one from the Alexandria database"}, "ground_state": {"method": "r²SCAN", "program": "our DFT code", "energy_above_hull_meV_per_atom": 25, "magnetic_order": "none"}, "run_times": {"this_property": ["Our DFT code, r²SCAN single point with Bader charges (14 atoms, 300 k-points): 21 s on 16 vCPUs (AMD EPYC)."]}}